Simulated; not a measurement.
{"formula": "Nb6NiGa2", "space_group": "P-62m", "property": "orbital make-up of the electronic states", "method": {"name": "r²SCAN, with Löwdin's projections of the states", "program": "our DFT code", "known_error": "In our tests on 61 crystals, our DFT code and VASP agreed within 0.05 eV on a centre and 1 point on a share nine times in ten, but another choice of orbitals often changes a share by 10 to 60% of itself, and typically moves a centre by 0.1 eV, or by 0.3 for an early metal's d and 0.7 for a metal's p."}, "notes": ["Our DFT code projects the states on free atoms' orbitals, made orthogonal by Löwdin's method, and our own script averages over energy, so counts and shares are approximate.", "A shell's centre is the mean energy of the middle 80% of its filled states, over all its element's atoms, and its marks are the means around their 10% and 90% points. Its count includes its share of the bonds, so a formally empty shell has one too.", "Energies are from the Fermi level, and states are counted down to −12 eV, or −17 for Nb 4d, Ga 4s and Ga 4p. A shell may have gaps between its marks, so its centre is a mean and needn't be a level. Weight in a distant band can pull a mark far out, and the centre too.", "Densities of states are of both spins, and are converged to about 5%, except beside narrow peaks and in dips. Those at the Fermi level are averaged over about 0.1 eV, so beside a steep edge they take in its tail.", "The rest of the states lies in shells that aren't named, such as most elements' outer s, or in no orbital, as between the atoms. Most metals' empty p shells aren't projected on, so their neighbours' counts and shares take in part of that weight."], "structure": {"cell": {"a": 7.116, "c": 3.438}, "sites": [["Nb", "3f", 0.4076, 0, 0], ["Nb", "3g", 0.7466, 0, 0.5], ["Ni", "1a", 0, 0, 0], ["Ga", "2d", "1/3", "2/3", 0.5]], "relaxed_in": "r²SCAN", "starting_structure": "a calculated one from the Alexandria database"}, "values": {"filled_shells": {"Nb 4d": {"electrons_per_atom": 4.2, "centre_eV": -1.95, "lower_mark_eV": -4.4, "upper_mark_eV": -0.5}, "Ni 3d": {"electrons_per_atom": 8.6, "centre_eV": -3.03, "lower_mark_eV": -3.8, "upper_mark_eV": -1.3}, "Ga 4s": {"electrons_per_atom": 1.1, "centre_eV": -6.9, "lower_mark_eV": -8.1, "upper_mark_eV": -3.5}, "Ga 4p": {"electrons_per_atom": 2.3, "centre_eV": -2.51, "lower_mark_eV": -4.7, "upper_mark_eV": -0.7}}, "states_at_the_fermi_level_per_eV_per_atom": 0.69, "mean_states_per_eV_per_atom_in_ranges_from_the_fermi_level": {"−1.5 to 0 eV": 1.07, "−0.3 to 0 eV": 0.68, "0 to 0.3 eV": 0.56, "0 to 1.5 eV": 0.76}, "shares_at_the_fermi_level_percent": {"Nb 4d": 76, "Ni 3d": 11, "Ga 4p": 6, "the rest": 7}, "states_at_the_fermi_level_per_eV_per_atom_of_its_element": {"Nb 4d": 0.78, "Ni 3d": 0.66, "Ga 4s": 0.008, "Ga 4p": 0.19}}, "ground_state": {"method": "r²SCAN", "program": "our DFT code", "energy_above_hull_meV_per_atom": 47, "magnetic_order": "none"}, "notes_on_the_results": {"notes": ["Within 1.5 eV of the Fermi level the density of states, per eV and atom and averaged over about 0.1 eV, is highest (1.44) at −0.75 eV. It stays above half of that from −2.28 to −0.28 eV, which reaches beyond those 1.5 eV. Within 1.5 eV of the Fermi level it is lowest (0.28) at +0.40 eV."]}, "run_times": {"this_property": ["Our DFT code, r²SCAN single point with density of states (9 atoms, 360 k-points, 2,299-point k-mesh for the density of states): 24 s on 16 vCPUs (AMD EPYC)."]}}